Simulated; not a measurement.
{"formula": "CuMnTe2", "space_group": "P-4m2", "property": "Bader charges", "method": {"name": "r²SCAN+rVV10, with Bader's analysis of the density", "program": "our DFT code", "known_error": "In our tests on over 100 crystals, our DFT code's and VASP's mean charges of an element differed by 0.01 e in the median, and by about 0.3 e at most, in perchlorates, where our DFT code's match a calculation with all the electrons."}, "notes": ["A Bader charge is not an oxidation state: in a salt it's usually smaller, and in an alloy it also counts how the atoms share the space.", "Our own script averages the atoms' charges, and gives any maximum of the density on a bond between two like atoms of a non-metal or metalloid to those atoms.", "Electrons between the atoms, as in an electride, count as an atom's unless the density has a maximum there.", "The values leave out spin–orbit coupling.", "The remaining notes are on the crystal's structure and ground state.", "r²SCAN+rVV10 can give a metal moments that are too large, or that the real one lacks, and can choose the wrong order."], "caution": "The crystal's structure or ground state is in some doubt; see the notes after the results.", "values": {"mean_charges_e": {"Cu": 0.24, "Mn": 0.92, "Te": -0.58}, "mean_basin_volumes_Å3": {"Cu": 16.5, "Mn": 16.5, "Te": 38.0}}, "structure": {"cell": {"a": 4.25, "c": 6.037}, "sites": [["Cu", "1a", 0, 0, 0], ["Mn", "1c", 0.5, 0.5, 0.5], ["Te", "2g", 0, 0.5, 0.2333]], "relaxed_in": "r²SCAN+rVV10", "starting_structure": "a calculated one from the Alexandria database"}, "ground_state": {"method": "r²SCAN+rVV10", "program": "our DFT code", "energy_above_hull_meV_per_atom": 71, "magnetic_order": "ferromagnetic"}, "notes_on_the_results": {"notes": ["The remaining notes are on the crystal's structure and ground state.", "The Mn ions lie on a symmetry axis and, by a rough count from the net moment, may have their d level partly filled, and no run started from a Jahn–Teller distortion that alternates from ion to ion. So r²SCAN+rVV10 could have missed a gap that needs such a distortion, or an order of the orbitals or charges."]}, "run_times": {"this_property": ["Our DFT code, r²SCAN+rVV10 single point with Bader charges (4 atoms, 1,936 k-points, spin-polarised): 37 s on 16 vCPUs (AMD EPYC)."]}}